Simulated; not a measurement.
{"title": "Cu dissolved in NiAl", "series": ["Cu in intermetallic compounds, on a host atom's site", "Guests in NiAl, on the Al site", "Guests in NiAl, on the Ni site"], "method": "Plane-wave PAW DFT in our DFT code, in a neutral periodic cell of the ideal crystal, of fixed size, at 0 K, with no zero-point energy or spin–orbit coupling. The learned potential PET-OMat-S 1.0 proposed starting structures, and gives none of the values. r²SCAN relaxed them with quicker settings: a 2×2×2 k-mesh, a smearing of 0.2 eV, coarser grids, larger cores for a host's late metals, and plane waves that fade out around 390 eV. r²SCAN's energies are single points at those structures, on a 6×6×6 mesh (interpolated from a coarser one) with that cutoff at 510 eV and a search for lower electronic and magnetic states, and are extrapolated from a smearing of 0.1 eV to none. PBEsol, RPBE and optB86b-vdW gave single points on the coarse mesh, with spin only where r²SCAN has moments and with those structures stretched to each one's own lattice, and take r²SCAN's correction for the mesh.", "definitions": "A solution energy is that of putting one guest atom in the crystal, and is positive where that costs energy. The guest comes from face-centred cubic Cu. A removed host atom goes to a reservoir at either of two limits. Each is where the host meets that pure element (face-centred cubic Ni; face-centred cubic Al) or, if that comes first, where the other element's vacancies cost nothing. Each method has its own limits, which are named as in r²SCAN. These are outer bounds, which ignore antisites, the host's other compounds and any that the guest would form. A relaxation volume is by how much the defect would swell a free crystal, from the cell's pressure. The strain energy is roughly what that swelling would take off the solution energy, and hasn't been taken off. A route's highest saddle includes the making of any vacancy, and so is its activation energy in equilibrium, along its easiest direction. Routes and sites that aren't listed aren't compared, and may be lower.", "known_errors": "These solution energies haven't been checked against measurements. In compounds, activation energies were on average 51% off the measured ones, and 9 of 10 were too high. That misses our mark for the values. In tests, a final mesh 1.6 times as dense moved 9 solution energies by 0.03 eV on average (0.9% of their size, and 0.06 eV at most). Cells of twice the size moved 15 solution energies by 0.05 eV on average (1.4% of their size, and 0.19 eV at most). VASP in our DFT code's place moved 9 solution energies by 0.01 eV on average (0.3% of their size, and 0.03 eV at most).", "doubts": ["Some of these results are doubtful; see the notes after them."], "host": {"name": "NiAl", "structure": "CsCl type", "space_group": "Pm-3m (221)", "r²SCAN lattice constants, Å": [2.864, 2.864, 2.864], "r²SCAN bulk modulus, GPa": 176, "supercell": "108 sites, at least 12.15 Å from their images", "formation energy, eV per atom": {"r²SCAN": -0.67, "PBEsol": -0.67, "RPBE": -0.64, "optB86b-vdW": -0.66}, "r²SCAN mean Bader charges, e": {"Ni": -1.94, "Al": 1.94}, "r²SCAN chemical potentials, in eV from the pure elements'": {"Ni-rich": {"Ni": 0.0, "Al": -1.34}, "Al-rich (where Ni vacancies cost nothing)": {"Ni": -1.06, "Al": -0.29}}}, "sites": {"on the Ni site": {"solution energy, eV": {"against pure Ni": {"r²SCAN": 0.76, "PBEsol": 0.79, "RPBE": 0.76, "optB86b-vdW": 0.8}, "Ni-rich": {"r²SCAN": 0.76, "PBEsol": 0.79, "RPBE": 0.76, "optB86b-vdW": 0.8}, "Al-rich (where Ni vacancies cost nothing)": {"r²SCAN": -0.3, "PBEsol": -0.33, "RPBE": -0.28, "optB86b-vdW": -0.26}}, "agreement": "r²SCAN, PBEsol, RPBE and optB86b-vdW put its value against pure Ni from 0.76 to 0.80 eV, a spread of 5% of r²SCAN's value.", "in r²SCAN": {"guest's nearest atoms' distances, Å": {"Al": [2.51, 2.51, 2.51, 2.51, 2.51, 2.51, 2.51, 2.51], "Ni": [2.86, 2.86, 2.86, 2.87, 2.87, 2.87]}, "guest's Bader charge, e": -1.45, "guest's Bader volume, Å³": 16.8, "guest's moment, μB": 0.0, "relaxation volume, Å³": 2.0, "those distances in the perfect crystal, Å": {"Al": [2.48, 2.48, 2.48, 2.48, 2.48, 2.48, 2.48, 2.48], "Ni": [2.86, 2.86, 2.86, 2.86, 2.86, 2.86]}, "guest's distance from the site, Å": 0.01, "largest move of a host atom, Å": 0.03, "strain energy of the fixed cell, eV": 0.0, "atoms around the guest (x y z from it, Å)": "Al 1.45 1.45 -1.45; Al -1.45 1.45 -1.45; Al 1.45 -1.45 -1.44; Al -1.45 -1.45 -1.44; Al 1.45 1.45 1.45; Al 1.45 -1.45 1.45; Al -1.45 1.45 1.45; Al -1.45 -1.45 1.45; Ni 0.00 0.00 -2.86; Ni 2.86 0.00 0.00; Ni -2.86 0.00 0.00; Ni 0.00 2.87 0.00; Ni 0.00 -2.87 0.00; Ni 0.00 0.00 2.87"}}, "on the Al site": {"solution energy, eV": {"against pure Al": {"r²SCAN": 1.22, "PBEsol": 1.15, "RPBE": 1.11, "optB86b-vdW": 1.12}, "Ni-rich": {"r²SCAN": -0.12, "PBEsol": -0.19, "RPBE": -0.16, "optB86b-vdW": -0.19}, "Al-rich (where Ni vacancies cost nothing)": {"r²SCAN": 0.94, "PBEsol": 0.93, "RPBE": 0.88, "optB86b-vdW": 0.88}}, "agreement": "r²SCAN, PBEsol, RPBE and optB86b-vdW put its value against pure Al from 1.11 to 1.22 eV, a spread of 9% of r²SCAN's value.", "in r²SCAN": {"guest's nearest atoms' distances, Å": {"Ni": [2.51, 2.51, 2.51, 2.51, 2.51, 2.51, 2.51, 2.51], "Al": [2.82, 2.82, 2.82, 2.82, 2.82, 2.82]}, "guest's Bader charge, e": -0.11, "guest's Bader volume, Å³": 11.7, "guest's moment, μB": 0.0, "relaxation volume, Å³": -1.9, "those distances in the perfect crystal, Å": {"Ni": [2.48, 2.48, 2.48, 2.48, 2.48, 2.48, 2.48, 2.48], "Al": [2.86, 2.86, 2.86, 2.86, 2.86, 2.86]}, "guest's distance from the site, Å": 0.0, "largest move of a host atom, Å": 0.05, "strain energy of the fixed cell, eV": 0.0, "atoms around the guest (x y z from it, Å)": "Ni 1.45 1.45 1.45; Ni 1.45 -1.45 1.45; Ni -1.45 -1.45 -1.45; Ni 1.45 -1.45 -1.45; Ni -1.45 -1.45 1.45; Ni -1.45 1.45 -1.45; Ni 1.45 1.45 -1.45; Ni -1.45 1.45 1.45; Al 0.00 0.00 -2.82; Al 0.00 0.00 2.82; Al 0.00 2.82 0.00; Al 0.00 -2.82 0.00; Al -2.82 0.00 0.00; Al 2.82 0.00 0.00"}}}, "compared": {"Ni-rich": {"lowest of these sites": {"r²SCAN": "Al site", "PBEsol": "Al site", "RPBE": "Al site", "optB86b-vdW": "Al site"}, "each route's highest saddle over the guest on its lowest site, eV": {"by Ni vacancies": {"r²SCAN": 4.76, "PBEsol": 4.76, "RPBE": 4.38, "optB86b-vdW": 4.57}, "by Al vacancies": {"r²SCAN": 3.3, "PBEsol": 3.26, "RPBE": 2.79, "optB86b-vdW": 2.97}}, "lowest of these routes": {"r²SCAN": "by Al vacancies", "PBEsol": "by Al vacancies", "RPBE": "by Al vacancies", "optB86b-vdW": "by Al vacancies"}}, "Al-rich (where Ni vacancies cost nothing)": {"lowest of these sites": {"r²SCAN": "Ni site", "PBEsol": "Ni site", "RPBE": "Ni site", "optB86b-vdW": "Ni site"}, "each route's highest saddle over the guest on its lowest site, or in a pair with a vacancy where that lies lower, eV": {"by Ni vacancies": {"r²SCAN": 2.85, "PBEsol": 2.69, "RPBE": 2.44, "optB86b-vdW": 2.54}, "by Al vacancies": {"r²SCAN": 5.62, "PBEsol": 5.66, "RPBE": 5.01, "optB86b-vdW": 5.19}}, "such a pair's depth under the lowest site, with its vacancy paid for and with no clusters, eV": {"on Ni sites": {"r²SCAN": 0.02, "PBEsol": 0.03, "RPBE": 0.02, "optB86b-vdW": 0.02}}, "lowest of these routes": {"r²SCAN": "by Ni vacancies", "PBEsol": "by Ni vacancies", "RPBE": "by Ni vacancies", "optB86b-vdW": "by Ni vacancies"}}}, "notes_on_the_results": {"doubts": ["The route by Ni vacancies has doubts, which its own record lists."]}, "run_times": ["r²SCAN relaxation of the perfect supercell, in our DFT code (108 atoms): 32 s on 16 vCPUs (AMD EPYC).", "r²SCAN single points at the full cutoff, on the fine mesh with a search for lower electronic states, and on the coarse mesh, in our DFT code, 2 runs (108 atoms): 1,017 to 1,027 s each on 16 vCPUs (AMD EPYC).", "single points in PBEsol, RPBE, optB86b-vdW, in our DFT code, 3 runs (108 atoms): 92 to 107 s each on 8 vCPUs (AMD EPYC).", "relaxations of a reference crystal or molecule in each functional, in our DFT code, 8 runs (1 to 4 atoms): 4 to 18 s each on 8 vCPUs (AMD EPYC).", "a search for single sites' forms with the learned potential PET-OMat-S 1.0, which only proposes structures, 2 runs (108 atoms): 44 to 72 s each on 4 vCPUs (AMD EPYC).", "r²SCAN relaxations of one site, in our DFT code, 2 runs (108 atoms): 25 to 32 s each on 8 vCPUs (AMD EPYC).", "r²SCAN single points at the full cutoff, on the fine mesh with a search for lower electronic states, and on the coarse mesh, in our DFT code (108 atoms): 481 s on 32 vCPUs (AMD EPYC)."]}